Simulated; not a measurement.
{"formula": "NdNi4Cd", "space_group": "F-43m", "property": "surface energy and work function", "of": {"face": "(1 0 0)", "terminations": ["2 Ni, with Nd at 0.87 Å beneath it as cut", "Cd, with 2 Ni at 0.89 Å beneath it as cut"]}, "method": {"name": "r²SCAN on a slab", "program": "our DFT code", "known_error": "In our r²SCAN tests on four faces of Fe and Ni, work functions were 0.25 to 1.0 eV too low, and Fe's mean surface energy matched measurement; other magnets' are untested."}, "notes": ["The slab was started in the crystal's magnetic order, and no other was tried at the face.", "The surface stress is rough: in our test on one face of a metal, it went from 0.8 to 1.9 N/m with the mesh and the thickness.", "The cut breaks 24.1 Ni–Cd (2.92 Å), 16.0 Nd–Ni (2.93 Å), 16.0 Ni–Ni (2.53 Å) and 8.0 Nd–Cd (3.06 Å) bonds per nm², for the two new faces together.", "The slab's two sides differ, so its energy and stress are their means, and any pair of numbers is in the order of the terminations.", "The slab is bare and stoichiometric. A learned potential (PET-OMat) chose its cut and starting positions, from which r²SCAN relaxed it, with its middle held. A reconstruction may have been missed, and no other thickness was tried.", "The remaining notes are on the crystal's structure and ground state.", "Nd is calculated as trivalent, with its 4f electrons held in the core, so their moment and levels are left out. Its PAW file is pslibrary's, regenerated with an added f projector that was set by agreement with VASP."], "caution": "The crystal's structure or ground state is in some doubt; see the notes after the results.", "structure": {"cell": {"a": 7.064}, "sites": [["Nd", "4a", 0, 0, 0], ["Ni", "16e", 0.6233, 0.6233, 0.6233], ["Cd", "4c", 0.25, 0.25, 0.25]], "relaxed_in": "r²SCAN", "starting_structure": "a calculated one from the Materials Project", "slab": {"atoms": 18, "thickness_A": 10.6, "surface_cell": {"a": 4.99, "b": 4.99, "gamma": 90.0}}}, "values": {"mean_surface_energy_J_per_m2": 1.75, "work_function_eV": [4.13, 4.24], "mean_tensile_surface_stress_averaged_over_directions_N_per_m": 1.3, "outer_atoms_move_out_from_slab_middle_A": [{"Ni": -0.22}, {"Cd": 0.04}]}, "ground_state": {"method": "r²SCAN", "program": "our DFT code", "energy_above_hull_meV_per_atom": 2, "magnetic_order_without_4f_moments": "ferromagnetic"}, "notes_on_the_results": {"notes": ["Another cut of this face gives 1.67 J/m².", "Another cut of this face gives 1.65 J/m².", "The remaining notes are on the crystal's structure and ground state.", "DFT often gives a metal weak moments, outside its 4f shells, that the real one lacks, so this one's may not be real. In the real crystal, ordered 4f spins can induce such weak moments, and set their order."]}, "run_times": {"this_property": ["The learned potential PET-OMat, first guess at the structure, which DFT may not use (6 atoms): 7 s on 4 vCPUs (Intel Xeon).", "The learned potential PET-OMat, screening and relaxations of candidate slabs, 3 runs (at most 96 atoms): from 32 s (1 face) to 1.9 min (7 faces) on 16 vCPUs, summing to 3.1 min.", "Our DFT code, r²SCAN relaxation in a fixed cell, 7 runs (spin-polarised, cell with vacuum, 4 steps): from 45 s (18 atoms, 64 k-points) to 10 min (60 atoms, 20 k-points) on 16 vCPUs, summing to 25 min.", "Our DFT code, r²SCAN single point, 11 runs (spin-polarised): from 28 s (18 atoms, 121 k-points, cell with vacuum) to 13 min (60 atoms, 42 k-points, cell with vacuum) on 16 vCPUs, summing to 55 min.", "Our DFT code, r²SCAN single point, 2 runs (6 atoms, spin-polarised): 3.5 min (2,299 k-points) and 4.0 min (1,936 k-points) on 4 vCPUs (Intel Xeon).", "Together these used 23 vCPU-hours.", "These runs were for 7 cuts of its faces together."]}}